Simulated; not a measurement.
{"formula": "KSb4O6I", "space_group": "P6/mmm", "property": "Mössbauer parameters", "of": {"nucleus": "121Sb"}, "method": {"name": "r²SCAN", "program": "dft", "known_error": "In our tests its isomer shifts missed 16 measured ones by 0.5 mm/s on average, and its quadrupole couplings missed 83 measured ones of various elements, three of them Sb's, by 10% in the median."}, "notes": ["The parameters are for atoms at rest. Velocities are for the γ ray of 37.13 keV. The coupling is eQVzz, for the ground level's tabulated quadrupole moment Q of −543 mb (Stone, IAEA, INDC(NDS)-0833, 2021).", "The isomer shift is against InSb, from the density at the nucleus by a straight line that is fitted to the measured shifts of 16 sites. In our tests that line put InSb itself at +0.47 mm/s, and not at zero. How well it ranks similar crystals hasn't been tested.", "Spin–orbit coupling is left out, which can move the gradients at and beside Sb and I. In our tests it moved some heavy elements' by next to nothing, and Bi's in Bi₂Se₃ by over half.", "The remaining notes are on the crystal's structure and ground state.", "The gap in r²SCAN is typically 20 to 30% too narrow, by our tests.", "With spin–orbit coupling a gap in r²SCAN is usually too narrow, so it needn't be nearer the real one than the gap without."], "values": {"sites": {"Sb": {"isomer_shift_mm_per_s": -2.24, "quadrupole_coupling_mm_per_s": 13.44, "Vzz_1e21_V_per_m2": -30.6, "asymmetry": 0, "Vzz_axis": "along c"}}}, "structure": {"cell": {"a": 5.771, "c": 9.588}, "sites": [["K", "1a", 0, 0, 0], ["Sb", "4h", "1/3", "2/3", 0.2836], ["O", "6i", 0.5, 0, 0.1732], ["I", "1b", 0, 0, 0.5]], "relaxed_in": "r²SCAN", "starting_structure": "a calculated one from the Alexandria database"}, "ground_state": {"method": "r²SCAN", "program": "dft", "energy_above_hull_meV_per_atom": 45, "magnetic_order": "none"}, "notes_on_the_results": {"notes": ["By Löwdin's projections, Sb's valence shell holds 1.67 s and 1.99 p electrons, of which the p orbital along the axis of Vzz holds 0.86 electrons, and the two across it 0.57 each on average. These counts move charge from anions to cations, so they compare only between sites with like neighbours, and to about 0.03 electron. In our tests such counts followed large changes of a gradient, but not always those of about 10%. In a few test crystals an s electron was worth about −19 mm/s of shift, and a p electron +1."]}, "run_times": {"this_property": ["r²SCAN single point with electric field gradients (12 atoms, 196 k-points): 15 s on 4 vCPUs (Intel Xeon).", "r²SCAN single point (12 atoms, 196 k-points): 20 s on 4 vCPUs (Intel Xeon).", "Together these used 2.3 vCPU-minutes."]}}